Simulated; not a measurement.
{"formula": "MgZrP2", "space_group": "R-3m", "property": "orbital make-up of the electronic states", "method": {"name": "r²SCAN, with Löwdin's projections of the states", "program": "our DFT code", "known_error": "In our tests on 61 crystals, our DFT code and VASP agreed within 0.05 eV on a centre and 1 point on a share nine times in ten, but another choice of orbitals often changes a share by 10 to 60% of itself, and typically moves a centre by 0.1 eV, or by 0.3 for an early metal's d and 0.7 for a metal's p."}, "notes": ["Our DFT code projects the states on free atoms' orbitals, made orthogonal by Löwdin's method, and our own script averages over energy, so counts and shares are approximate.", "A shell's centre is the mean energy of the middle 80% of its filled states, over all its element's atoms, and its marks are the means around their 10% and 90% points. Its count includes its share of the bonds, so a formally empty shell has one too.", "Energies are from the Fermi level, and states are counted down to −17 eV. A shell may have gaps between its marks, so its centre is a mean and needn't be a level. Weight in a distant band can pull a mark far out, and the centre too.", "Densities of states are of both spins, and are converged to about 5%, except beside narrow peaks and in dips. Those at the Fermi level are averaged over about 0.1 eV, so beside a steep edge they take in its tail.", "The rest of the states lies in shells that aren't named, such as most elements' outer s, or in no orbital, as between the atoms. Most metals' empty p shells aren't projected on, so their neighbours' counts and shares take in part of that weight."], "structure": {"cell": {"a": 3.768, "c": 18.606}, "sites": [["Mg", "3a", 0, 0, 0], ["Zr", "3b", 0, 0, 0.5], ["P", "6c", 0, 0, 0.2485]], "relaxed_in": "r²SCAN", "starting_structure": "a calculated one from the Alexandria database"}, "values": {"filled_shells": {"Zr 4d": {"electrons_per_atom": 2.8, "centre_eV": null, "lower_mark_eV": null, "upper_mark_eV": -1.4}, "P 3p": {"electrons_per_atom": 4.3, "centre_eV": -2.76, "lower_mark_eV": -4.6, "upper_mark_eV": -1.0}}, "states_at_the_fermi_level_per_eV_per_atom": 0.15, "mean_states_per_eV_per_atom_in_ranges_from_the_fermi_level": {"−1.5 to 0 eV": 0.37, "−0.3 to 0 eV": 0.14, "0 to 0.3 eV": 0.14, "0 to 1.5 eV": 0.32}, "shares_at_the_fermi_level_percent": {"P 3p": 53, "Zr 4d": 39, "the rest": 8}, "states_at_the_fermi_level_per_eV_per_atom_of_its_element": {"Zr 4d": 0.23, "P 3p": 0.16}}, "ground_state": {"method": "r²SCAN", "program": "our DFT code", "energy_above_hull_meV_per_atom": 55, "magnetic_order": "none"}, "notes_on_the_results": {"notes": ["Part of Zr 4d lies far down, among the s bands, which pull its lower mark down to −8.6 eV, and can pull its centre too, which comes out at −3.35 eV, so neither is given as a value.", "Within 1.5 eV of the Fermi level the density of states, per eV and atom and averaged over about 0.1 eV, is highest (0.69) at −1.40 eV. Within 1.5 eV of the Fermi level it is lowest (0.13) at −0.30 eV."]}, "run_times": {"this_property": ["Our DFT code, r²SCAN single point with density of states (4 atoms, 11×11×11 k-mesh, 20×20×20 k-mesh for the density of states): 9 s on 16 vCPUs (AMD EPYC)."]}}